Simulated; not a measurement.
{"film": "NbSi2", "face": "NbSi₂(10-12)", "precursor": "Nb(CH3O)5", "co_reactants": ["SiH4"], "about": "A calculated cycle of thermal atomic layer deposition (ALD), in growth on one face of the film itself, so it says nothing of nucleation on another material. Its values are calculated, and use a measurement only where they say so. The precursor and the process may never have been tried, and volatility wasn't calculated. * marks an adsorbed species, (g) a gas and (s) a solid. Formulas show which atoms are joined, and no multiple bonds.", "caveat": "In rev-vdW-DF2's tests of this slab with Cl, CO and an adatom, a finer k-mesh than the energies' moved an energy of adsorption by up to 0.006 eV (0.5%), a wider cell (where the site was the same) by 0.01 eV (1.0%), and more held layers by 0.03 eV (2.5%), where the percentages are of those energies' mean size.", "series": ["Thermal ALD on NbSi₂(10-12) with SiH4, in which the metal's precursor changes", "Thermal ALD on NbSi₂(10-12) from Nb(CH3O)5, in which the co-reactant changes", "Thermal ALD from Nb(CH3O)5 and SiH4, in which the film or its face changes"], "conditions": "Nb(CH3O)5 at 10 Pa for 2 s, then SiH4 at 100 Pa for 10 s, each followed by 5 s in vacuum. Single Nb(CH3O)5 units are in equilibrium with larger molecules, which are taken to land as such units with no barrier.", "method": {"slab": "The slab was cut from the crystal at rev-vdW-DF2's lattice (a = 4.810, c = 6.607 Å), and is 7.6 Å thick, with its lowest 52% of atoms held and Si outermost. In rev-vdW-DF2 it had the lowest surface energy, by only 1 to 3%, of 24 endings of 6 low-index faces that aren't polar, each in its smallest cell, at chemical potentials midway between those of the film's equilibria with its two neighbouring solids.", "dft": "Plane-wave PAW DFT in our DFT code. Each adsorbed fragment and each step was calculated alone on a slab about 11 to 14 Å wide. Learned potentials proposed poses and paths, and rev-vdW-DF2 gave the structures and the adsorbates' harmonic vibrations. r²SCAN+rVV10, optB88-vdW and RPBE are single points on those. optB88-vdW is close kin to rev-vdW-DF2, so their agreement shows little. RPBE has no dispersion, and can leave a molecule unbound on those structures, which acts as a false barrier to its landing, so its kinetics means little for bulky precursors.", "network": "The steps were listed by rule: the loss of each ligand, the scissions of small fragments, chosen transfers of H and of ligands, and the ways to volatile products. A step outside that list may be faster. A metal complex or silane that any of our cycles doses is taken only in the pose in which it lands, even where a step makes it on the face. Some have a form that is lower by 0.2 to about 2 eV, so such a step can be far too slow. No step here joins C* to C2*, which can matter. ", "rates": "Harmonic transition-state theory, on the adsorbates' own modes less a saddle's lowest, with those under 50 cm⁻¹ raised to that, and ideal gases with their full entropy. There's no tunnelling, and equivalent paths count once. Diffusion and a molecule's landing in its adsorbed state are assumed to have no barrier. An atom joins or leaves a solid, with no barrier, as a bare adatom. On a flat face a lone one usually lies well above the solid, so the last ligand may leave more easily at a real step or island. A metal atom can also do so with one of the face's O, as at a kink, and in a further run with one halogen. Either can give etching, which may or may not be real. Where DFT's layers of a compound film's own elements, or of Al or Zn, gather into islands, atoms also pass straight between those and the solids, which can speed etching as well as growth, though a step's values are a lone adatom's. Other atoms first have to leave theirs.", "simulation": "Our own mean-field rate equations, with 15 sites a nm² and nothing fitted to measurements, ran from the clean face for up to 100 cycles. Residues can go on building up for thousands, so even a growth that isn't marked as still changing may later fall, or stop. By-products never return, one with a metal, Si or B but no C or H leaves no faster than its vapour pressure in that functional allows (where it isn't also a reactant, and the calculated solids and 100 Pa of O2 can make it up; RPBE's is often many powers of ten above the others', and can give false etching), and the face keeps its structure. In a cycle, residues stay on top and block the face, and a solid that their chemical potentials favour is only noted. The precursor was also run by itself, on the steps that all its cycles on this face share, and once more with its metal's carbides, nitrides, oxides and phosphides free to grow and one atomic layer of the film within reach. Any carbon of its own can also become graphite, with no barrier, in a third such run, and in no other. In those three its own O, and its N except on a nitride, are crowded as its other fragments are. No other solid has a surface of its own, so the model can miss the growth of an oxide that ends a real window. The cycles ended sooner only where they repeated exactly, or were very slow to integrate. Any others are marked as still changing if their deposit varied by over 5% plus 0.005 atoms a nm² in the last 30, unless they swing. A swing's mean can depend on the time steps. The metal and each calculated compound of the film's two elements can grow, with no barrier to nucleation or to mixing, though a bare metal atom reaches a compound only through its pure solid, and one atomic layer of the earlier film can react in each cycle, or in the whole of a reactant's run by itself. Many windows rest on that depth. Si or B that nothing takes up stays adsorbed, so its dose limits itself by assumption. Bare foreign adatoms that are under 1e-20 a site name no solid, unless the face also holds islands of them, or bare carbon chains.", "crowding": "A fragment's binding weakens as in DFT's layers of it, or of one with the same two or more atoms other than H, and steeply beyond the densest, which a small cell can make too sharp for a large ligand. Any other, and NH3, is raised by the layer's spreading pressure times its van der Waals footprint, and if it's volatile by at most its binding. Any attraction in DFT's layers is left out, unless single atoms gather into islands. A gas with a calculated vapour pressure counts as volatile above 1e-4 Pa, a sharp switch that can itself start or stop the growth. Only this cycle's own layers lend their curves, so another cycle on this face may crowd the same fragment differently. A molecule that may lie on top of the layer takes almost no room, so one that evaporates slowly can pile up past a layer. A metal complex's saddle is raised as its reactants are, and any other by the mean of its two sides. There are no hydrogen bonds between unlike species, so NH3 and H2O are hindered too much. In 5678 of our rev-vdW-DF2 calculations of a fragment or a saddle in a layer of another, made after this rule was chosen, the mean rise was 0.52 eV, and 0.80 eV by this rule, whose mean error was 0.50 eV (77% of the rises' mean size). 40% of those layers were of O, CO, Cl or F, and 75% on pure metals. A full layer can jam, since a step's products need their whole size in it, which can give a false lack of growth. Growth can be very sensitive to those sizes: making one residue 7% smaller cut one cycle's a hundredfold, and giving fragments that differ only in H their own sizes, in place of one, moved some onsets by over 200 K, in several functionals alike. The model also assumes that H crowds only H, that bare metal atoms crowd only each other, that a co-reactant's own O, N, halogen, Si, B, Al or Zn species crowd only each other (but for O beside a halide or oxide precursor), and that all the rest crowd each other. In DFT's layers those groups do crowd each other. The assumption stands in for a real layer's defects and for reactions on top of it, so the groups' amounts can add up to more than a real face holds. One further run has a single group."}, "checks_against_measurements": ["This model missed our pass mark against published processes (70% of each outcome right, and temperatures within 50 K, better than guessing their median and 75% in order). So did an earlier version, whose cases guided its changes. It ran at its own doses, on flat faces, and is fitted to no case, but wasn't built blind to any. Growth counted, self-limited or not, at any temperature that the paper tried, unless one foreign solid stayed favoured. The figures are rev-vdW-DF2's. Its new cases are too few for a pass. Of 6 processes that grew the metal, it grew it in 3, but all of those are just old cases with one more dose. In 6 that grew an oxide or a nitride, it grew no metal, but nothing else either. For 7 precursors, its temperatures of decomposition were a mean 219 K from the published ones (42% of the absolute temperature; +162 K with its sign), or 120 K (23%; +40 K) if their carbon can become graphite, against 85 K for guessing their median. Many of the published ones are only upper bounds, and one is disputed. On the old cases, which are no test of the changes, it grew the metal in 19 of the 24 that did (RPBE in 4, and rev-vdW-DF2 in 2 if every adsorbate crowds every other), and wrongly in 3 of the 11 that didn't. It was off by 78 K (16%; +58 K) in 18 lowest reported temperatures of growth, against 47 K for guessing, and by 267 K (50%; +255 K) in 8 of decomposition, or 126 K (24%; +37 K) with graphite, against 86 K. Temperatures outside 50 to 650 °C count as those ends, and without graphite 9 of the 15 precursors didn't decompose below 650 °C. Most of the processes that grew the metal burn the ligands of Ru, Rh or Ir, and none confirms the model's growth from a chloride, or of a silicide or an aluminide.", "Against the tabulated enthalpies of 26 whole reactions of 12 precursors (halides, carbonyls and RuO₄), for each molecule of precursor, the mean absolute error was 1.57 eV (47% of the mean size) in rev-vdW-DF2, 1.59 (47%) in r²SCAN+rVV10, 1.94 (57%) in optB88-vdW and 1.76 (52%) in RPBE. Every one was too far uphill in every method, so the methods' spread doesn't show this error. VASP repeated three of them in all but RPBE, and was a further 0.05 to 0.36 eV uphill (2% to 13% of the error). In rev-vdW-DF2, 93 differences between them of over 0.3 eV (5.1 on average) were 15% off, and 95% had the right sign. So rev-vdW-DF2 missed our pass mark (0.5 eV and 15%). For 3 that burn two precursors' ligands, the mean absolute error was 5.53 eV (8.9% of the mean size) in rev-vdW-DF2, 4.46 (7.1%) in r²SCAN+rVV10, 5.67 (9.1%) in optB88-vdW and 4.88 (7.8%) in RPBE. So rev-vdW-DF2 missed our pass mark (the same).", "Against 15 barriers of small molecules on Ru, Rh, Ir and NiAl, derived from measurements (three are those of functionals that match molecular beams, one of them RPBE), the mean absolute error was 0.41 eV (46% of the mean size) in rev-vdW-DF2, 0.50 (55%) in r²SCAN+rVV10, 0.35 (39%) in optB88-vdW and 0.16 (18%) in RPBE. On average rev-vdW-DF2 put the 7 from the gas 0.56 eV (77%) too low, the 5 splittings on the surface 0.29 eV (31%) too low and the 3 recombinations 0.28 eV (22%) too high. In rev-vdW-DF2, 29 differences between them of over 0.2 eV (0.87 on average) were 58% off, and 86% had the right sign. So rev-vdW-DF2 missed our pass mark (0.2 eV and 25%, with differences under 50% off and 85% right in sign). RPBE met it. Trends between faces are barely tested. No measured case had a halogen, a precursor or a large ligand, or was on Mo or a silicide.", "Against 9 binding energies of H, O and small molecules on Ru, Rh and Ir, derived from measurements, the mean absolute error was 0.33 eV (29% of the mean size) in rev-vdW-DF2, 0.49 (43%) in r²SCAN+rVV10, 0.33 (29%) in optB88-vdW and 0.29 (25%) in RPBE. In rev-vdW-DF2, all of them were too strong. RPBE's error is mostly that of NH₃ and two alkanes, which it binds too weakly or not at all. In rev-vdW-DF2, 7 differences between them of over 0.2 eV (0.61 on average) were 25% off, and 100% had the right sign. So rev-vdW-DF2 missed our pass mark (0.2 eV and 25%, with differences under 50% off and 85% right in sign). Trends between faces are barely tested. No measured case had a halogen, a precursor or a large ligand, or was on Mo or a compound."], "this_network": {"fragments": 46, "steps": {"with a saddle": 68, "with no saddle on their lowest proposed path": 2, "with an estimated top": 1}, "layers": 14}, "how_steps_are_given": "Each functional's list is the reaction energy and the barrier (electronic, in eV), and log10 of the rate constant per second at 200, 300 and 400 °C. All are for the bare face, and count from reactants that lie apart, so crowding changes them. A rate is the constant times each reactant's coverage, and a landing's is for one site at its dose's pressure. The bonds and the prefactor are rev-vdW-DF2's, and the prefactor goes with the electronic barrier at 300 °C. The lists of fastest steps rank only scissions, chosen transfers and desorption, and not additions or most other reverse steps, which may be faster.", "cycle": {"simulation": "rev-vdW-DF2's at 400 °C", "outcome": "no growth of NbSi2, with solid SiO2 favoured", "route": "A closed route for one unit of film, which doesn't run at any useful rate. It's pieced together from the commonest steps in any of that simulation's cycles, with a preference for taking up a co-reactant and for ordinary by-products.", "net": {"reaction": "Nb(CH3O)5(g) + 2 SiH4(g) → NbSi2(s) + 5 HCHO(g) + 13/2 H2(g)", "electronic energy, and free energy at 200, 300 and 400 °C with each gas at 1 bar, in eV": {"rev-vdW-DF2": [7.13, 0.92, -0.15, -1.22], "r²SCAN+rVV10": [8.06, 1.85, 0.79, -0.28], "optB88-vdW": [7.67, 1.46, 0.4, -0.67], "RPBE": [6.48, 0.27, -0.79, -1.86]}, "agreement": "The functionals disagree on the sign at 300 °C, where they differ by up to 1.58 eV, or 297% of its mean size.", "by_other_methods": {"about": "Enthalpy at 298 K, partly from measurement. The gases and the solid's free atoms are in each method, in Gaussians, with rev-vdW-DF2's vibrations. The atoms condense by their elements' measured enthalpies of sublimation (CRC Handbook, 2000), and a compound forms from its elements in rev-vdW-DF2. It has no spin–orbit coupling, whose lowering of a heavy atom would put deposition further downhill. No rate or simulation uses it. Against the tabulated enthalpies of 12 reductions of gaseous halides and oxides by H₂, the mean absolute error was 0.46 eV (20% of the mean size) in ωB97M-V, 0.55 (23%) in ωB97M(2) and 0.35 (15%) in CCSD(T). So ωB97M-V missed our pass mark (0.5 eV and 15%). On the 26 reactions by which the slabs' methods were checked, the mean absolute error was 0.72 eV (21% of the mean size) in ωB97M-V, 0.85 (25%) in ωB97M(2) and 0.32 (9.4%) in CCSD(T). On the 3 that burn ligands, the mean absolute error was 1.68 eV (2.7% of the mean size) in ωB97M-V, 1.68 (2.7%) in ωB97M(2) and 0.32 (2.1%) in CCSD(T) (on the 1 that gave a value). No scored case had Rh or Ir.", "enthalpy_at_25_°C_eV": {"CCSD(T)": 5.45, "ωB97M-V": 5.56, "ωB97M(2)": 5.78}}}, "doses": [{"dose": "Nb(CH3O)5", "sum": "Nb(CH3O)5(g) + 2 Si* → NbSi2(s) + 5 HCHO(g) + 5/2 H2(g)", "steps": [{"step": "Nb(CH3O)5(g) → Nb(CH3O)5*", "rev-vdW-DF2": [-2.5, 0.0, 3.7, 3.7, 3.6], "r²SCAN+rVV10": [-2.87, 0.0, 3.7, 3.7, 3.6], "optB88-vdW": [-2.5, 0.0, 3.7, 3.7, 3.6], "RPBE": [-0.08, 0.0, -6.1, -6.0, -5.9]}, {"step": "Nb(CH3O)5* → Nb(CH3O)4* + CH3O*", "rev-vdW-DF2": [-0.51, 0.12, 12.1, 12.3, 12.4], "r²SCAN+rVV10": [-0.53, 0.12, 12.1, 12.3, 12.4], "optB88-vdW": [-0.5, 0.11, 12.1, 12.3, 12.5], "RPBE": [-0.76, 0.0, 13.0, 13.1, 13.1], "bonds_at_the_saddle": "Nb–O 2.84 Å", "log10_prefactor": 13.3}, {"step": "Nb(CH3O)4* → Nb(CH3O)3* + CH3O*", "note": "Its lowest proposed path had no saddle. Any further barrier is the height of a pose on that path over the lowest one.", "rev-vdW-DF2": [-0.45, 0.02, 13.0, 13.1, 13.1], "r²SCAN+rVV10": [-0.45, 0.03, 13.0, 13.1, 13.1], "optB88-vdW": [-0.41, 0.02, 13.0, 13.1, 13.1], "RPBE": [-0.51, 0.0, 13.0, 13.1, 13.1], "log10_prefactor": 13.3}, {"step": "Nb(CH3O)3* → Nb(CH3O)2* + CH3O*", "rev-vdW-DF2": [-0.41, 0.28, 10.2, 10.7, 11.0], "r²SCAN+rVV10": [-0.5, 0.02, 12.9, 12.9, 13.0], "optB88-vdW": [-0.39, 0.22, 10.8, 11.2, 11.4], "RPBE": [-0.59, 0.34, 9.4, 10.1, 10.5], "bonds_at_the_saddle": "Nb–O 2.65 Å", "log10_prefactor": 13.1}, {"step": "Nb(CH3O)2* → Nb(CH3O)* + CH3O*", "rev-vdW-DF2": [-0.32, 0.12, 11.5, 11.7, 11.9], "r²SCAN+rVV10": [-0.38, 0.13, 11.4, 11.7, 11.8], "optB88-vdW": [-0.29, 0.11, 11.6, 11.8, 12.0], "RPBE": [-0.33, 0.01, 12.7, 12.7, 12.7], "bonds_at_the_saddle": "Nb–O 2.99 Å", "log10_prefactor": 12.8}, {"step": "Nb(CH3O)* → Nb* + CH3O*", "rev-vdW-DF2": [0.53, 1.21, -1.5, 0.7, 2.3], "r²SCAN+rVV10": [0.28, 1.11, -0.4, 1.7, 3.1], "optB88-vdW": [0.52, 1.19, -1.2, 1.0, 2.5], "RPBE": [0.91, 1.45, -4.0, -1.3, 0.6], "bonds_at_the_saddle": "Nb–O 2.70 Å", "log10_prefactor": 11.4}, {"step": "CH3O* → HCHO* + H*", "times": "5", "rev-vdW-DF2": [0.26, 1.55, -2.7, -0.1, 1.7], "r²SCAN+rVV10": [0.25, 1.51, -2.2, 0.3, 2.1], "optB88-vdW": [0.23, 1.63, -3.5, -0.8, 1.2], "RPBE": [0.51, 1.65, -3.7, -0.9, 1.0], "bonds_at_the_saddle": "C–H 1.65 Å", "log10_prefactor": 13.6}, {"step": "HCHO* → HCHO(g)", "times": "5", "rev-vdW-DF2": [1.91, 1.91, -1.9, 1.5, 3.8], "r²SCAN+rVV10": [2.11, 2.11, -4.0, -0.2, 2.3], "optB88-vdW": [1.98, 1.98, -2.6, 0.9, 3.3], "RPBE": [1.1, 1.1, 6.8, 8.7, 9.9], "log10_prefactor": 18.3}, {"step": "2 H* → H2*", "times": "5/2", "note": "Its top is the highest of several saddles.", "rev-vdW-DF2": [0.68, 1.35, -0.7, 1.9, 3.7], "r²SCAN+rVV10": [0.78, 1.51, -2.5, 0.4, 2.5], "optB88-vdW": [0.68, 1.31, -0.3, 2.2, 4.0], "RPBE": [0.61, 1.27, 0.1, 2.6, 4.3], "bonds_at_the_saddle": "H–H 0.77 Å", "log10_prefactor": 13.7}, {"step": "H2* → H2(g)", "times": "5/2", "rev-vdW-DF2": [0.23, 0.23, 13.0, 13.1, 13.1], "r²SCAN+rVV10": [0.3, 0.3, 12.4, 12.8, 13.1], "optB88-vdW": [0.16, 0.16, 13.0, 13.1, 13.1], "RPBE": [0.02, 0.02, 13.0, 13.1, 13.1], "log10_prefactor": 15.1}, {"step": "Nb* → Nb(s)", "reaction_energy_eV": {"rev-vdW-DF2": -0.3, "r²SCAN+rVV10": 0.05, "optB88-vdW": -0.34, "RPBE": -0.16}}, {"step": "1/2 Nb(s) + Si* → 1/2 NbSi2(s)", "times": "2", "reaction_energy_eV": {"rev-vdW-DF2": -0.68, "r²SCAN+rVV10": -0.78, "optB88-vdW": -0.56, "RPBE": -0.66}}]}, {"dose": "SiH4", "sum": "2 SiH4(g) → 4 H2(g) + 2 Si*", "steps": [{"step": "SiH4(g) → SiH4*", "times": "2", "rev-vdW-DF2": [-0.85, 0.0, 5.2, 5.1, 5.1], "r²SCAN+rVV10": [-0.91, 0.0, 5.2, 5.1, 5.1], "optB88-vdW": [-0.69, 0.0, 5.2, 5.1, 5.1], "RPBE": [-0.22, 0.0, 4.1, 3.8, 3.6]}, {"step": "SiH4* → SiH3* + H*", "times": "2", "rev-vdW-DF2": [-0.51, 0.03, 13.0, 13.1, 13.1], "r²SCAN+rVV10": [-0.61, 0.04, 13.0, 13.1, 13.1], "optB88-vdW": [-0.59, 0.05, 13.0, 13.0, 13.1], "RPBE": [-0.5, 0.04, 13.0, 13.1, 13.1], "bonds_at_the_saddle": "Si–H 1.98 Å", "log10_prefactor": 13.3}, {"step": "SiH3* → SiH2* + H*", "times": "2", "rev-vdW-DF2": [-0.4, 0.15, 12.4, 12.5, 12.6], "r²SCAN+rVV10": [-0.42, 0.2, 11.9, 12.1, 12.3], "optB88-vdW": [-0.23, 0.34, 10.4, 10.9, 11.2], "RPBE": [-0.38, 0.17, 12.2, 12.3, 12.5], "bonds_at_the_saddle": "Si–H 2.27 Å", "log10_prefactor": 13.9}, {"step": "SiH2* → SiH* + H*", "times": "2", "rev-vdW-DF2": [-0.38, 0.03, 13.0, 13.1, 13.1], "r²SCAN+rVV10": [-0.47, 0.01, 13.0, 13.1, 13.1], "optB88-vdW": [-0.39, 0.04, 13.0, 13.1, 13.1], "RPBE": [-0.31, 0.08, 12.7, 12.8, 12.8], "bonds_at_the_saddle": "Si–H 1.97 Å", "log10_prefactor": 13.3}, {"step": "SiH* → Si* + H*", "times": "2", "rev-vdW-DF2": [0.01, 0.75, 6.1, 7.4, 8.3], "r²SCAN+rVV10": [0.0, 0.91, 4.4, 6.0, 7.1], "optB88-vdW": [-0.05, 0.79, 5.7, 7.1, 8.1], "RPBE": [0.01, 0.77, 5.9, 7.2, 8.2], "bonds_at_the_saddle": "Si–H 1.95 Å", "log10_prefactor": 14.0}, {"step": "2 H* → H2*", "times": "4", "values": "as above"}, {"step": "H2* → H2(g)", "times": "4", "values": "as above"}]}]}, "competing_reactions": {"fastest_steps_of_each_reactant_and_ligand": {"Nb(CH3O)5*": [{"step": "Nb(CH3O)5* → Nb(CH3O)4* + CH3O*", "values": "as above"}, {"step": "Nb(CH3O)5* + H* → Nb(CH3O)4* + CH3OH*", "rev-vdW-DF2": [0.79, 1.4, -0.5, 2.1, 3.9], "r²SCAN+rVV10": [0.89, 1.55, -2.1, 0.7, 2.7], "optB88-vdW": [0.82, 1.43, -0.8, 1.8, 3.6], "RPBE": [0.32, 1.34, 0.1, 2.6, 4.3], "bonds_at_the_saddle": "Nb–O 2.35 Å, O–H 1.26 Å", "log10_prefactor": 14.4}, {"step": "Nb(CH3O)5* → Nb(CH3O)5(g)", "rev-vdW-DF2": [2.5, 2.5, -3.1, 1.4, 4.5], "r²SCAN+rVV10": [2.87, 2.87, -7.0, -1.9, 1.7], "optB88-vdW": [2.5, 2.5, -3.0, 1.4, 4.5], "RPBE": [0.08, 0.08, 13.0, 13.1, 13.1], "log10_prefactor": 23.4}], "SiH4*": [{"step": "SiH4* → SiH3* + H*", "values": "as above"}, {"step": "SiH4* → SiH4(g)", "rev-vdW-DF2": [0.85, 0.85, 7.3, 8.8, 9.9], "r²SCAN+rVV10": [0.91, 0.91, 6.7, 8.3, 9.4], "optB88-vdW": [0.69, 0.69, 9.1, 10.3, 11.1], "RPBE": [0.22, 0.22, 13.0, 13.1, 13.1], "log10_prefactor": 16.3}], "CH3O*": [{"step": "CH3O* → CH3* + O*", "rev-vdW-DF2": [-1.26, 1.38, -0.2, 2.3, 4.0], "r²SCAN+rVV10": [-1.35, 1.46, -1.0, 1.6, 3.4], "optB88-vdW": [-1.32, 1.27, 1.1, 3.3, 4.8], "RPBE": [-1.09, 1.47, -1.1, 1.5, 3.3], "bonds_at_the_saddle": "C–O 2.10 Å", "log10_prefactor": 14.4}, {"step": "CH3O* → HCHO* + H*", "values": "as above"}]}, "the_precursor_alone": {"about": "One dose and purge of the precursor on the clean face at 400 °C, in rev-vdW-DF2's simulation.", "gases_given_off_less_taken_up_per_nm2": {"H2(g)": 15, "C2H2(g)": 7.5, "Nb(CH3O)5(g)": -3.2, "HCHO(g)": 0.82, "C2H4(g)": 0.029, "CH3OH(g)": 0.013, "CH4(g)": 0.0072}, "left_on_each_nm2": {"O*": 15, "Si*": 1.5, "SiOCH3*": 0.36}, "one_of_its_routes": "3/7 NbSi2(s) + Nb(CH3O)5(g) → 2/7 Nb5Si3(s) + 5/2 C2H2(g) + 5 H2(g) + 5 O*", "steps": [{"step": "Nb(CH3O)5(g) → Nb(CH3O)5*", "values": "as above"}, {"step": "Nb(CH3O)5* → Nb(CH3O)4* + CH3O*", "values": "as above"}, {"step": "Nb(CH3O)4* → Nb(CH3O)3* + CH3O*", "values": "as above"}, {"step": "Nb(CH3O)3* → Nb(CH3O)2* + CH3O*", "values": "as above"}, {"step": "Nb(CH3O)2* → Nb(CH3O)* + CH3O*", "values": "as above"}, {"step": "Nb(CH3O)* → Nb* + CH3O*", "values": "as above"}, {"step": "CH3O* → CH3* + O*", "times": "5", "values": "as above"}, {"step": "CH3* → CH2* + H*", "times": "5", "rev-vdW-DF2": [0.09, 0.91, 4.4, 5.9, 6.9], "r²SCAN+rVV10": [0.06, 0.94, 4.1, 5.6, 6.7], "optB88-vdW": [0.11, 0.94, 4.1, 5.6, 6.7], "RPBE": [0.25, 0.93, 4.2, 5.7, 6.7], "bonds_at_the_saddle": "C–H 1.76 Å", "log10_prefactor": 13.9}, {"step": "CH2* → CH* + H*", "times": "5", "rev-vdW-DF2": [-0.16, 0.54, 8.4, 9.2, 9.8], "r²SCAN+rVV10": [-0.18, 0.64, 7.4, 8.4, 9.1], "optB88-vdW": [-0.17, 0.58, 8.0, 8.9, 9.5], "RPBE": [-0.1, 0.6, 7.8, 8.7, 9.4], "bonds_at_the_saddle": "C–H 1.62 Å", "log10_prefactor": 14.0}, {"step": "2 CH* → C2H2*", "times": "5/2", "rev-vdW-DF2": [0.37, 1.13, 1.4, 3.5, 5.0], "r²SCAN+rVV10": [0.37, 1.32, -0.6, 1.9, 3.6], "optB88-vdW": [0.4, 1.22, 0.5, 2.7, 4.3], "RPBE": [0.22, 1.16, 1.1, 3.3, 4.8], "bonds_at_the_saddle": "C–C 1.82 Å", "log10_prefactor": 13.4}, {"step": "C2H2* → C2H2(g)", "times": "5/2", "rev-vdW-DF2": [2.67, 2.67, -10.6, -5.8, -2.4], "r²SCAN+rVV10": [2.96, 2.96, -13.6, -8.3, -4.5], "optB88-vdW": [2.61, 2.61, -9.9, -5.2, -1.9], "RPBE": [2.07, 2.07, -4.2, -0.5, 2.1], "log10_prefactor": 17.8}, {"step": "2 H* → H2*", "times": "5", "values": "as above"}, {"step": "H2* → H2(g)", "times": "5", "values": "as above"}, {"step": "Nb* → Nb(s)", "values": "as above"}, {"step": "5/7 NbSi2(s) → 1/7 Nb5Si3(s) + Si*", "times": "2", "reaction_energy_eV": {"rev-vdW-DF2": 0.27, "r²SCAN+rVV10": 0.28, "optB88-vdW": 0.15, "RPBE": 0.23}}, {"step": "1/2 Nb(s) + Si* → 1/2 NbSi2(s)", "times": "2", "values": "as above"}]}, "by_thermodynamics": {"about": "Each reactant's most favourable overall reaction by itself or with the film, whatever its rate, among the calculated solids and this network's gases, by rev-vdW-DF2's free energy at 300 °C.", "Nb(CH3O)5": {"reaction": "13/6 NbSi2(s) + Nb(CH3O)5(g) → 5/2 SiO2(s) + 19/6 NbC(s) + 11/6 SiC(s) + 15/2 H2(g)", "electronic energy, and free energy at 200, 300 and 400 °C with each gas at 1 bar, in eV": {"rev-vdW-DF2": [-8.63, -12.94, -13.51, -14.09], "r²SCAN+rVV10": [-9.37, -13.68, -14.24, -14.82], "optB88-vdW": [-9.57, -13.88, -14.44, -15.02], "RPBE": [-5.64, -9.95, -10.52, -11.1]}, "agreement": "The functionals agree on the sign at 300 °C, where they differ by up to 3.92 eV, or 30% of its mean size."}, "SiH4": {"reaction": "SiH4(g) → Si(s) + 2 H2(g)", "electronic energy, and free energy at 200, 300 and 400 °C with each gas at 1 bar, in eV": {"rev-vdW-DF2": [-0.24, -0.74, -0.84, -0.94], "r²SCAN+rVV10": [-0.18, -0.69, -0.78, -0.88], "optB88-vdW": [-0.2, -0.7, -0.8, -0.9], "RPBE": [0.0, -0.51, -0.6, -0.7]}, "agreement": "The functionals agree on the sign at 300 °C, where they differ by up to 0.24 eV, or 32% of its mean size."}}, "decomposition_in_the_gas": {"method": "Single points in Gaussian bases in our DFT code, on PBE0-D3(BJ) structures, for the single steps that a search with the learned potential OrbMol-v2 found likeliest. Saddles have transition-state theory's rates, and bonds that break without one a ceiling, from rejoining at every collision. The rates are for 10 Pa of the vapour in 100 Pa of N2, and are forward ones alone, so less is lost where the products rejoin. Surfaces, chains and routes of several steps aren't counted, and can be far faster. Against 5 measured rates of silanes' and aluminium alkyls' eliminations at high pressure, the rates were off by a mean factor of 18.1 in ωB97M-V, 19.8 in PBE0-D3(BJ) and 86.0 in r²SCAN-D4. As free-energy barriers, in ωB97M-V, 8 differences between them of over 0.2 eV (0.68 on average) were 29% off, and 100% had the right sign. So ωB97M-V missed our pass mark (tenfold, with differences under 50% off and 85% right in sign). No transition metal's rate was checked, nor the slowing at low pressure. These rates aren't in the simulation.", "Nb(CH3O)5": {"fastest_at_400_°C": "Nb(CH3O)5 → Nb(CH3O)3(HCHO) + CH3OH", "doubts": ["Some of these results are doubtful; see the notes after them."], "log10 of the calculated channels' forward rate per second at 200, 300 and 400 °C": {"ωB97M-V": [-7.9, -4.1, -1.6], "PBE0-D3(BJ)": [-6.3, -3.0, -0.7], "r²SCAN-D4": [-6.2, -2.9, -0.6], "ωB97M(2)": [-7.8, -3.9, -1.5], "CCSD(T)": [-7.5, -3.8, -1.3]}, "notes_on_the_results": {"doubts": ["The total lacks Nb(CH3O)5 → NbH(CH3O)4 + HCHO, which has no rate but may be faster.", "The splitting of Nb2(CH3O)10 isn't counted as decomposition. In ωB97M-V, 0.433% of the formula units in 10 Pa are single Nb(CH3O)5 at 100 °C, and 100% at 400 °C. The total lacks their reactions with each other, and the oligomers' own channels."]}}, "SiH4": {"fastest_at_400_°C": "SiH4 → SiH2 + H2", "doubts": ["This molecule is one of the check's. At 837 °C and high pressure, ωB97M-V's rate for single molecules is 7.4 times too slow."], "log10 of the calculated channels' forward rate per second at 200, 300 and 400 °C": {"ωB97M-V": [-13.9, -9.4, -6.3], "PBE0-D3(BJ)": [-14.8, -10.2, -6.9], "r²SCAN-D4": [-15.2, -10.5, -7.2], "ωB97M(2)": [-14.9, -10.2, -7.0], "CCSD(T)": [-14.4, -9.8, -6.7]}}}}, "simulated_growth": {"about": "Simulated every 25 °C. Growth is the metal's atoms a nm² in the last cycle, and counts from 0.15. It's unlimited, as in chemical vapour deposition, if it's over 30 or if a dose of the precursor by itself still deposits over a quarter as much after 200 to 1,900 s of it, on the shared steps, which lack any traps or routes that this cycle's add. That deposit may then still be changing, by tenfold or more. What one reactant deposits otherwise is named at about that share, and etching is a net loss of the metal. Such rates assume an endless supply of gas. Self-limited growth needn't be saturated, since the cycle may clear the residues that stop a reactant by itself. A window is where growth is self-limited, the metal's share of the deposit is within 9 at.% of the film's, the precursor doesn't go on depositing with its residues, and no foreign solid is named. One is named only if it's favoured at the end of every dose (in unlimited growth, of the precursor's), among the elements and the incomplete set of compounds, nearly all binary, that were calculated. The face also has to hold over one atom a nm² of each of its foreign elements, even if only in whole ligands, so a solid may be favoured within a window too. Of several, the one that gains most for each of its atoms is named, though another may be more stable. All four functionals put every checked deposition from a halide, a carbonyl or RuO4 too far uphill, by about half of its enthalpy's mean size, so a lack of growth, or etching, may be false even where they agree.", "doubt": "The precursor's carbon has no sink in the model's main runs, so any that stays shuts the face, and limits the growth by assumption. A lack of deposition by the precursor alone, or a window's upper end, is therefore no sign that it's stable. In the other limit, if its carbon can also become graphite with no barrier, which may be too easy, the precursor alone still stops up to 650 °C in rev-vdW-DF2. Other residues, or fragments that don't reach bare C, can still shut the face, so that is no sign of stability either. Near or below the simulated amounts of O* and Si*, DFT's layers rebuild the face or react, so their saturation is unsure, and a real face may go on reacting.", "rev-vdW-DF2": {"outcomes": {"50 to 75 °C": "no growth of NbSi2, with solid SiO2 favoured", "100 to 200 °C": "no growth of NbSi2, with solid SiC favoured", "225 to 650 °C": "no growth of NbSi2, with solid SiO2 favoured"}, "°C": [100, 150, 200, 250, 300, 350, 400], "Nb in a cycle": [0, 0.0077, 0.0055, 0, 0, 0, 0], "Si in a cycle": [0, 0.015, 0.011, 0, 0, 0, 0], "Nb from the precursor alone, with no sink for its carbon": [0, 0.012, 0, 0, 0, 0, 0], "Nb from the precursor alone, if its residues can form solids, and its carbon graphite, with no barrier": [0, 0.012, 0.025, 0, 0, 0, 0], "still_changing_in_the_last_cycle": "150, 225 and 625 to 650 °C", "C left in broken ligands by its first dose": [4.3, 5.1, 6.6, 9.7, 6.4, 3.1, 0.36], "at_400_°C_where_the_cycles_give_no_growth": {"left_on_each_nm2": {"Si*": 16, "O*": 15}, "most_limiting_step": "The face is still slowly filling with O, of which the doses remove less than they bring."}}, "r²SCAN+rVV10": {"outcomes": {"50 to 100 °C": "no growth of NbSi2, with solid SiO2 favoured", "125 to 175 °C": "self-limited growth, with solid SiO2 favoured", "200 °C": "no growth of NbSi2, with solid SiC favoured", "225 to 650 °C": "no growth of NbSi2, with solid SiO2 favoured"}, "°C": [100, 150, 200, 250, 300, 350, 400], "Nb in a cycle": [0.03, 1.4, 0.0079, 0, 0, 0, 0], "Si in a cycle": [0.059, 2.8, 0.016, 0, 0, 0, 0], "Nb from the precursor alone, with no sink for its carbon": [0, 0.012, 0, 0.028, 0, 0, 0], "Nb from the precursor alone, if its residues can form solids, and its carbon graphite, with no barrier": [0, 0.012, 0.0058, 0.032, 0.12, 0, 0], "still_changing_in_the_last_cycle": "175 and 225 °C", "C left in broken ligands by its first dose": [0.022, 1.0, 6.4, 8.7, 7.1, 3.6, 2.8], "at_100_°C_where_the_cycles_give_no_growth": {"left_on_each_nm2": {"H*": 4.9, "Nb(CH3O)*": 4.6, "SiH*": 3.9, "Si*": 0.16}, "most_limiting_step": "Nb(CH3O)* → Nb* + CH3O*, in the dose and purge of SiH4. Its barrier on the bare face is 1.11 eV. Made ten times faster both ways, it raises the growth a few cycles later from 0.03 to 0.29, the most of 14 tried that pile up no residue. Over the last 20 of 200 more cycles the mean growth is 0.29 with that haste, and 0.03 without. It makes a bare adatom, which real growth may not need."}}, "optB88-vdW": {"outcomes": {"50 °C": "no growth of NbSi2, with solid SiO2 favoured", "75 to 175 °C": "no growth of NbSi2, with solid SiC favoured", "200 to 650 °C": "no growth of NbSi2, with solid SiO2 favoured"}, "°C": [100, 150, 200, 250, 300, 350, 400], "Nb in a cycle": [0, 0, 0, 0, 0, 0, 0], "Si in a cycle": [0.0052, 0.0082, 0, 0, 0, 0, 0], "Nb from the precursor alone, with no sink for its carbon": [0, 0.019, 0.021, 0, 0, 0, 0], "Nb from the precursor alone, if its residues can form solids, and its carbon graphite, with no barrier": [0, 0.021, 0.014, 0, 0, 0, 0], "still_changing_in_the_last_cycle": "50, 125 to 175 and 650 °C", "C left in broken ligands by its first dose": [4.8, 5.4, 8.6, 7.8, 4.0, 1.3, 0], "at_400_°C_where_the_cycles_give_no_growth": {"left_on_each_nm2": {"Si*": 16, "O*": 16}}}, "RPBE": {"outcomes": {"50 to 650 °C": "no growth of NbSi2"}, "°C": [100, 150, 200, 250, 300, 350, 400], "Nb in a cycle": [0, 0, 0, 0, 0, 0, 0], "Si in a cycle": [0, 0, 0, 0, 0, 0, 0], "Nb from the precursor alone, with no sink for its carbon": [0, 0, 0, 0, 0, 0, 0], "Nb from the precursor alone, if its residues can form solids, and its carbon graphite, with no barrier": [0, 0, 0, 0, 0, 0, 0], "C left in broken ligands by its first dose": [0, 0, 0, 0, 0, 0, 0], "at_400_°C_where_the_cycles_give_no_growth": {"left_on_each_nm2": {"Si*": 16}, "most_limiting_step": "Nb(CH3O)5* → Nb(CH3O)4* + CH3O*, in the dose and purge of Nb(CH3O)5. Its barrier on the bare face is 0.00 eV. Made ten times faster both ways, it raises the growth a few cycles later from 2.1e-05 to 3.8e-05, the most of 19 tried that pile up no residue. Over the last 20 of 200 more cycles the mean growth is 3.7e-05 with that haste, and 2.1e-05 without."}}, "rev-vdW-DF2, if every adsorbate crowds every other": {"50 to 150 °C": "no growth of NbSi2, with solid SiO2 favoured", "175 to 225 °C": "self-limited growth, with solid SiO2 favoured", "250 to 650 °C": "no growth of NbSi2, with solid SiO2 favoured"}}, "one_simulated_cycle": {"about": "Cycle 100 of rev-vdW-DF2's simulation at 400 °C, on each nm². Only the largest amounts are given.", "doses": [{"dose": "Nb(CH3O)5", "gases_given_off_less_taken_up": {}, "left_after_its_purge": {"Si*": 16, "O*": 15}, "change_in_solids": {}}, {"dose": "SiH4", "gases_given_off_less_taken_up": {}, "left_after_its_purge": {"Si*": 16, "O*": 15}, "change_in_solids": {}}]}, "simulated_window_up_to_400_°C": {"rev-vdW-DF2": "none", "r²SCAN+rVV10": "none", "optB88-vdW": "none", "RPBE": "none", "agreement": "No functional has one.", "rev-vdW-DF2, if every adsorbate crowds every other": "none", "self-limited growth, without the window's other conditions": {"rev-vdW-DF2": "none", "r²SCAN+rVV10": "125 to 175 °C", "optB88-vdW": "none", "RPBE": "none"}}}